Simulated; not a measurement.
{"formula": "C6H10Br4FeN2", "space_group": "P2_1/m", "property": "orbital make-up of the electronic states", "method": {"name": "r²SCAN+rVV10, with Löwdin's projections of the states", "program": "our DFT code", "known_error": "In our tests on 61 crystals, our DFT code and VASP agreed within 0.05 eV on a centre and 1 point on a share nine times in ten, but another choice of orbitals often changes a share by 10 to 60% of itself, and typically moves a centre by 0.1 eV, or by 0.3 for an early metal's d and 0.7 for a metal's p."}, "notes": ["Our DFT code projects the states on free atoms' orbitals, made orthogonal by Löwdin's method, and our own script averages over energy, so counts and shares are approximate.", "A shell's centre is the mean energy of the middle 80% of its filled states, over all its element's atoms, and its marks are the means around their 10% and 90% points. Its count includes its share of the bonds, so a formally empty shell has one too.", "Energies are from the valence-band top, and states are counted down to −12 eV. A shell may have gaps between its marks, so its centre is a mean and needn't be a level. Weight in a distant band can pull a mark far out, and the centre too.", "The shares of the highest filled and the lowest empty state are means over any states that are degenerate with them. Those within 0.3 eV can differ, since a flatter band nearby can outweigh that state.", "The rest of the states lies in shells that aren't named, such as most elements' outer s, or in no orbital, as between the atoms. Most metals' empty p shells aren't projected on, so their neighbours' counts and shares take in part of that weight.", "These states are calculated without spin–orbit coupling, which would split Br 4p.", "The remaining notes are on the crystal's structure and ground state.", "Without a U, the gap in r²SCAN+rVV10 of a compound with moments on an open d shell can be several times too narrow.", "r²SCAN+rVV10 can choose the wrong magnetic order, or give one to a crystal that really has none."], "caution": "Some of these results are doubtful; see the notes after them.", "values": {"filled_shells": {"N 2p": {"electrons_per_atom": 3.1, "centre_eV": -7.85, "lower_mark_eV": -10.5, "upper_mark_eV": -3.7}, "H 1s": {"electrons_per_atom": 0.6, "centre_eV": -6.95, "lower_mark_eV": -10.3, "upper_mark_eV": -5.1}, "Fe 3d": {"electrons_per_atom": 6.1, "centre_eV": -4.83, "lower_mark_eV": -5.8, "upper_mark_eV": -2.0}, "C 2p": {"electrons_per_atom": 2.6, "centre_eV": -6.62, "lower_mark_eV": -9.8, "upper_mark_eV": -3.4}, "Br 4p": {"electrons_per_atom": 5.5, "centre_eV": -3.02, "lower_mark_eV": -4.8, "upper_mark_eV": -2.0}}, "shares_within_0.3_eV_of_the_valence_band_top_percent": {"C 2p": 35, "N 2p": 34, "Fe 3d": 23, "Br 4p": 4, "H 1s": 2, "the rest": 3}, "shares_within_0.3_eV_of_the_conduction_band_bottom_percent": {"Fe 3d": 69, "Br 4p": 14, "C 2p": 8, "N 2p": 7, "H 1s": 1, "the rest": 2}, "shares_of_the_highest_filled_state_percent": {"C 2p": 43, "N 2p": 42, "Fe 3d": 5, "Br 4p": 3, "H 1s": 3, "the rest": 3}, "shares_of_the_lowest_empty_state_percent": {"Fe 3d": 83, "Br 4p": 15, "the rest": 1}}, "structure": {"cell": {"a": 6.499, "b": 13.964, "c": 6.681, "beta": 91.95}, "sites": [["N", "4f", 0.1449, 0.016, 0.1442], ["H", "4f", 0.0448, 0.1744, 0.3486], ["H", "4f", 0.2259, 0.6545, 0.6736], ["H", "4f", 0.0658, 0.5785, 0.5243], ["H", "4f", 0.2553, 0.0272, 0.2533], ["H", "4f", 0.3384, 0.5751, 0.9875], ["Fe", "2e", 0.308, 0.25, 0.7955], ["C", "4f", 0.043, 0.5586, 0.8389], ["C", "4f", 0.0758, 0.6201, 0.6631], ["C", "4f", 0.1881, 0.5422, 0.9873], ["Br", "2e", 0.4257, 0.25, 0.1326], ["Br", "2e", 0.9479, 0.25, 0.8033], ["Br", "4f", 0.4203, 0.1086, 0.6323]], "relaxed_in": "r²SCAN+rVV10", "starting_structure": "a measured one from the Crystallography Open Database"}, "ground_state": {"method": "r²SCAN+rVV10", "program": "our DFT code", "energy_above_hull_meV_per_atom": 163, "magnetic_order": "antiferromagnetic"}, "notes_on_the_results": {"notes": ["What a shell has below the lowest energy that is counted, as in the 2s bands of N, O and F, is left out, so its count can be short. That limit may run through a band here, so the marks and centres of N 2p and H 1s may depend on it.", "The remaining notes are on the crystal's structure and ground state.", "Its volume ends 8% smaller than in the measured structure from which it began. The calculation leaves out thermal and zero-point expansion."]}, "run_times": {"this_property": ["Our DFT code, r²SCAN+rVV10 single point with density of states (92 atoms, 45 k-points, 180-point k-mesh for the density of states, spin-polarised): 5.9 min on 16 vCPUs (AMD EPYC)."]}}